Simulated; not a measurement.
{"formula": "Ba2Mn2OSe2F2", "space_group": "I4/mmm", "property": "barrier to an ion's migration", "of": {"ion": "F", "charge": -1, "mechanism": "interstitial", "path": "the easiest"}, "method": {"name": "r²SCAN in a supercell, on paths from nudged elastic bands in the learned potential PET-OMat", "program": "The DFT code, with UPET 0.3.1 and ASE 3.30 for the paths", "known_error": "For insulators' own interstitials we have compared only four barriers with measurements, and plain r²SCAN was 0.2 to 0.4 eV too low for F in three fluorites, and 0.06 for Ag in AgBr; none of those tests was on a magnet."}, "notes": ["The barrier is the least energy, above the lowest form of one isolated interstitial, at which the hops that were found join into an endless path. The energy to make the interstitial, its binding to other defects, and zero-point motion are left out.", "The supercell has 81 atoms and repeats every 12.7 Å, with the crystal's lattice held. The interstitial is made by adding F⁻, against a uniform background charge, so no polaron goes with it.", "The potential's own figures, the hops' lengths and the size corrections come from structures that the learned potential PET-OMat relaxed and DFT didn't. The potential was trained on PBE, and has no notion of charge.", "Each energy has its own size correction, for the strain between the defect and its periodic copies, which the potential finds in a cell of 324 atoms.", "The search follows a limited number of forms and hops, and can miss a lower path.", "Fixed settings of the search for hops, unless a run says otherwise: BFGS relaxes the defect's forms to 0.015 eV/Å or for 150 steps, whichever comes first. Each hop is first relaxed halfway along, in up to 5 of the roomiest ways past the atoms in between. Only hops that may bear on a barrier, and a few more, get a band, by one of those ways. Another way gets one only if its middle lies below that band's top, so a lower way can be missed. A band starts with 5 to 9 images between its ends, and has springs of 1 eV/Å² and the improved tangent. FIRE moves it to 0.3 eV/Å or for 25 steps, and then, with its top image climbing and looser limits for the others, to 0.04 eV/Å or for 80 steps. A band that passes a resting place is split there. A top image that hasn't settled is then moved on its own, by BFGS. A hop is given up if its ends relax to other places, if over 0.12 eV/Å is left on its top image, or if an atom jumps over 2.2 Å between images. In a larger cell BFGS relaxes each form and saddle to 0.01 eV/Å or for 110 steps, with a saddle kept from moving along its unstable mode, or along its band if none is found. It counts as lost there if its fastest atom's distance to one of its 4 nearest neighbours changes by over 0.3 Å. Any band still running 120 minutes into the search is stopped, and so is any relaxation at 180 minutes.", "Fixed settings of the denser bands in PET-OMat: up to 12 hops that still have no saddle, and may decide the easiest path or the barrier that was asked for, get such bands from two starts, and keep the lower. Those have 7 to 35 images between their ends, whatever number the run has set, and springs of 5 eV/Å². FIRE moves them whole for up to 250 steps, and only then do their top images climb, by BFGS. They are given up 220 minutes into the search, and in this potential the search's other two limits on time are 180 minutes longer than usual.", "Fixed settings of DFT's correction of a hop: it takes up to 10 quasi-Newton steps, which start from the potential's force constants and move no atom over 0.2 Å. They end once the next is predicted to change the energy by under 0.02 eV, or 0.06 after the last that is allowed, and that change is added. A saddle whose first forces reach 0.15 eV/Å (rms) is also tested by a step off it, if any step is left.", "The remaining notes are on the crystal's structure and ground state.", "r²SCAN can choose the wrong magnetic order, or give one to a crystal that really has none."], "caution": "Some of these results are doubtful; see the notes after them.", "values": {"barrier_eV": 0.39, "path_crosses_the_crystal": "in the ab plane", "hops_calculated_in_DFT": [{"between": "form A and form A", "atoms_move_by_Å": [2.34, 2.31], "saddle_above_the_lowest_form_eV": 0.39}, {"between": "form A and form A", "atoms_move_by_Å": [2.32, 2.31], "saddle_above_the_lowest_form_eV": 0.45}], "neighbours_of_the_ion_that_moves_farthest": {"at_the_limiting_saddle": "3 Ba at 2.40 to 2.53 Å and 1 Se at 2.94 Å", "nearest_other_atom_there": "F at 2.44 Å", "nearest_Ba_there_had_they_not_moved": "2.27 to 2.66 Å"}, "size_correction_in_the_barrier_eV": 0.04, "by_the_learned_potential_alone": {"barrier_eV": 0.46, "energies_along_the_limiting_hop_without_size_correction_eV": [0.0, 0.14, 0.35, 0.42, 0.35, 0.15, 0.0], "limiting_hop_bows_by_Å": 0.2}}, "structure": {"cell": {"a": 4.239, "c": 19.886}, "sites": [["Ba", "4e", 0, 0, 0.1715], ["Mn", "4c", 0, 0.5, 0], ["O", "2a", 0, 0, 0], ["Se", "4e", 0, 0, 0.4073], ["F", "4d", 0, 0.5, 0.25]], "relaxed_in": "r²SCAN", "starting_structure": "a calculated one from the Materials Project"}, "ground_state": {"method": "r²SCAN", "program": "dft", "energy_above_hull_meV_per_atom": 0, "magnetic_order": "antiferromagnetic"}, "notes_on_the_results": {"notes": ["As the potential relaxes it, without DFT, the interstitial can rest in several forms. Form A is at (0.50, 0.50, 0.20), with 5 Ba at 2.53 to 2.91 Å, 1 Se at 2.60 Å and 4 F at 2.56 Å. Form B, which is 0.33 eV higher, is at (0.00, 0.50, 0.38), with 1 Mn at 2.12 Å, 2 Ba at 2.45 Å and 2 Se at 2.65 Å. Form C, which is 0.53 eV higher, is at (0.37, 0.37, 0.43), with 2 Mn at 2.16 Å, 1 O at 2.39 Å and 1 Ba at 2.42 Å.", "The supercell's net moment is 0.0 μB with the interstitial at rest, and 0.0 at the saddle. Each was started from one pattern of spins, and other states of the spins or orbitals, which weren't searched, could shift the barrier.", "On the potential's interstitial and saddle, r²SCAN found forces of 0.07 eV/Å (rms). Relaxing them in r²SCAN moved atoms by up to 0.12 Å. That took 1 step for the interstitial and 1 step for the saddle.", "Of 29 candidate hops, the potential has a finished band for 20. The search dropped 6 of the 29 beforehand, for lying over about 5 eV halfway or for sliding to another resting place. With no correction for the cell's size, it has the limiting hop's top at 0.42 eV. The lowest hops that this calculation left to the potential are one from form C to form C, of 1.10 Å along a, with its top at 0.49 eV; one from form B to form C, of 1.88 Å, at 0.51 eV; one from form A to form B, of 2.67 Å, at 0.70 eV. Those with no finished band include one from form C to form C, of 4.44 Å along ⟨110⟩, whose roughly relaxed middle lies at 1.69 eV.", "Joining hops into one network in all three directions takes 1.93 eV, by a calculation that rests partly on structures which only the potential relaxed.", "To the potential this lattice is squeezed, with a mean pressure of 3.6 GPa, which can shift its own values. PET-OMat learned the oxides and fluorides of Mn with a Hubbard U. PET-OMat takes no spins as input, and learned mostly from parallel ones.", "In the supercell the potential has 0.42 eV for the saddle that limits its own easiest path, and on the same structures, with no atom moved, a second potential, MACE-MPA-0, has 0.31 eV.", "The remaining notes are on the crystal's structure and ground state.", "Without a U, the gap in r²SCAN of a compound with moments on an open d shell can be several times too narrow."]}, "run_times": {"this_property": ["The learned potential PET-OMat, relaxations and nudged elastic bands for an interstitial's hops, then single points of the smaller cell in MACE-MPA-0 (82 atoms, at least 20 paths, minima and saddles relaxed again with 325 atoms): 48 min on 16 vCPUs (Intel Xeon).", "The learned potential PET-OMat, finite-difference Hessian to precondition DFT's steps, 3 runs (82 atoms): 48 to 61 s each on 4 vCPUs (AMD EPYC), summing to 2.8 min.", "r²SCAN single point, 6 runs (82 atoms, 1 k-point, spin-polarised, charged cell): 25 to 31 s each on 16 vCPUs (AMD EPYC), summing to 2.8 min.", "Together these used 14 vCPU-hours."]}}